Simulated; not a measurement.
{"formula": "Fr2RbHgF6", "space_group": "Fm-3m", "property": "relaxed structure and formation energy", "method": {"name": "r²SCAN", "program": "dft", "known_error": "On oxides and halides in our tests, it missed measured formation enthalpies by 0.07 eV per atom and volumes by 1% on average."}, "notes": ["A learned potential took the relaxation's first steps, and DFT finished it. No distortion of lower symmetry was looked for, except any that an order of spins or orbitals brings, so the crystal may be unstable against one.", "The values with spin–orbit coupling rest on a further run, with no atom moved and the spins started along c. All the others leave it out.", "The hull is built from a list of measured and predicted phases of these elements, in the same method. Most of those were relaxed by a learned potential and then loosely by DFT, which in a few left the potential's cell as it was.", "Our list of phases has no other structure of this formula, so none was compared.", "Nearly all the compounds of Fr from which the hull is built are copies of like elements' compounds, so a missing competing phase is likelier than usual.", "Francium has no stable isotope, so this crystal is radioactive.", "Its two gaps alone don't show whether spin–orbit coupling has inverted the bands.", "r²SCAN can choose the wrong magnetic order, or give one to a crystal that really has none."], "caution": "Some of these results are doubtful; see the notes after them.", "values": {"formation_energy_eV_per_atom": -2.311, "energy_above_hull_meV_per_atom": 0, "band_gap_eV": 0.07, "gap_is_direct": false, "least_direct_gap_eV": 0.23, "density_g_per_cm3": 6.27, "volume_Å3_per_atom": 22.4, "magnetic_order": "ferromagnetic", "kind_of_order_is_decided_in_this_method": false, "net_moment_μB_per_formula_unit": 1.0, "formation_energy_with_spin_orbit_eV_per_atom": -2.315, "band_gap_with_spin_orbit_eV": 0.09, "dimensions_of_bonding": 3, "is_polar": false, "nearest_neighbours_Å": {"Hg–F": 2.18, "Rb–F": 2.64, "Fr–F": 3.42}, "neighbours": {"Fr": "12 F at 3.42 Å [FrF₁₂ cuboctahedron]", "Rb": "6 F at 2.64 Å [RbF₆ octahedron]", "Hg": "6 F at 2.18 Å [HgF₆ octahedron]", "F": "1 Hg at 2.18 Å, 1 Rb at 2.64 Å and 4 Fr at 3.42 Å"}, "lowest_mixture_of_other_formulas": [{"formula": "Fr2HgF5", "space_group": "P4/mmm", "share_of_atoms": 0.8, "formation_energy_eV_per_atom": -2.159, "structure_is_by_analogy": true}, {"formula": "RbF", "space_group": "Fm-3m", "share_of_atoms": 0.2, "formation_energy_eV_per_atom": -2.87, "structure_is_from": "the Materials Project"}], "energy_above_that_mixture_meV_per_atom": -10}, "structure": {"cell": {"a": 9.64}, "sites": [["Fr", "8c", 0.25, 0.25, 0.25], ["Rb", "4a", 0, 0, 0], ["Hg", "4b", 0.5, 0.5, 0.5], ["F", "24e", 0.2744, 0, 0]], "relaxed_in": "r²SCAN", "before_relaxation": {"source": "a guess, made by putting other elements into another crystal's structure, with its cell estimated from like compounds, by learned potentials and a fit to DFT's volumes", "space_group": "Fm-3m", "cell": {"a": 9.72}, "sites": [["Fr", "8c", 0.25, 0.25, 0.25], ["Rb", "4a", 0, 0, 0], ["Hg", "4b", 0.5, 0.5, 0.5], ["F", "24e", 0.2722, 0, 0]]}}, "notes_on_the_results": {"notes": ["The lowest orders that were compared lie within 1 meV per magnetic atom of each other, so in this method the crystal would order only below about 10 K, if at all, unless other pairs of spins couple more strongly.", "The formation energy is relative to bcc Fr (a calculated form, as the solid has never been made), bcc Rb, solid Hg and F₂ molecules.", "The magnetic order is undecided, since the lowest states are too close to rank with confidence.", "A distortion to a lower symmetry strains the crystal by up to 2.5% and shifts atoms by up to 0.06 Å, which is averaged out in the structure that is given. Before that averaging, Hg has 6 F (2 at 2.06 and 4 at 2.23 Å).", "The band gap is indirect, from L to X. Both edges of the gap belong to the minority spin. The least direct gap within one spin lies at a point near k = (0.55, 0.55, 0). Here k is in the reciprocal axes of the conventional cell.", "In r²SCAN, a gap as narrow as this crystal's is often half the real one, or less."]}, "run_times": {"relaxation_and_ground_state": ["The learned potential PET-MAD, first guess at the structure, which DFT may not use (10 atoms): 8 s on 4 vCPUs (AMD EPYC).", "r²SCAN single point, 17 runs: from 4 s (10 atoms, 5×5×5 k-mesh, light settings) to 26 s (10 atoms, 432 k-points, spin-polarised) on 4 vCPUs, summing to 3.9 min.", "r²SCAN single point, 7 runs (spin-polarised): from 10 s (20 atoms, 64 k-points, light settings) to 40 s (20 atoms, 192 k-points) on 16 vCPUs, summing to 2.2 min.", "r²SCAN relaxation, 2 runs (10 atoms, spin-polarised): 26 s (6×6×6 k-mesh, 6 steps) and 2.0 min (192 k-points, 8 steps) on 16 vCPUs (AMD EPYC).", "r²SCAN single point with band energies, 3 runs (10 atoms, 384 k-points, spin-polarised): from 15 s (bands at 107 k-points) to 19 s (bands at 21 k-points) on 16 vCPUs (AMD EPYC), summing to 51 s.", "r²SCAN single point with band energies (10 atoms, 5×5×5 k-mesh, bands at 15 k-points, spin-polarised): 38 s on 4 vCPUs (Intel Xeon).", "r²SCAN+SOC single point with band energies, 2 runs (10 atoms, 5×5×5 k-mesh): 49 s (bands at 15 k-points) and 1.8 min (with a search for the band edges over many further k-points) on 16 vCPUs (AMD EPYC).", "Together these used 2.5 vCPU-hours."]}}